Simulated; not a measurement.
{"material": "amorphous Al₂O₃", "defect": "interstitial Mg", "method": "These results are calculated by density functional theory, in the hybrid HSE06 unless a key names another functional. The film is modelled by 6 periodic cells, with no surface, which were chosen from 8 for a low energy and a wide gap. First the learned potential PET-MAD-S 1.6 quenched them from the melt at about 60 K/ps, with springs to keep hot anions from pairing. r²SCAN then aged each by keeping whichever of over 100 local disturbances lowered it, and r²SCAN+rVV10 relaxed it to zero stress. Plain r²SCAN then relaxed its atoms once more. Each site is a random hollow of a cell. The film only relaxes about the defect, and isn't melted or annealed with it, so an impurity that was there during growth may be bonded otherwise. The search can move the defect by a bond or more, and to another place at each charge. Our plane-wave PAW DFT code relaxed each charge at fixed volume and spin, first in r²SCAN (500 eV) from distorted starts and from the neighbouring charges' structures, and then in HSE06 (450 eV) from the best of those, at the k-point (¼, ¼, ¼), with Γ too for the band edges. Spin–orbit coupling and zero-point motion are left out. Charged cells have Kumagai and Oba's correction, and vertical levels that of Gake et al., both in our own code, with the film's dielectric constants from perturbation theory in r²SCAN, at Γ in one to three of its cells. A carrier that is trapped away from the defect gets a point charge of its own, even in a neutral cell. Where such a neutral has one pair and no spin, the defect's point charge is shifted by the dipole of the ions' moves. With a distant carrier the correction is rough, and can be off by more than the error stated below.", "known_error": "In our tests, mostly on vacancies, H and main-group guests in oxides and nitrides, a site's thermodynamic level in HSE06 moved by 0.05 eV in VASP at the same structures (root mean square), by 0.2 in a cell four times as large, and by 0.2 with 60% more starts, which moved a mean of six sites by 0.1. Most hardly moved, and a few by 1 eV or more. Those starts moved HSE06's vertical levels by 0.4 eV, and formation energies in both HSE06 and r²SCAN by 0.2, apart from two sites in Si₃N₄. Where we compared them, HSE06's gaps of such cells lay from about 1.5 eV under measured ones (SiO₂ and AlN) to about 1 over (Nb₂O₅), so whether a level near an edge is in a real film's gap isn't settled.", "check_against_measurements": "In HSE06, eleven vertical levels in amorphous oxides were 0.9 eV from measured absorption, photoemission and detrapping energies (root mean square), which misses our bar of 0.6, though an absorption also has the attraction that these leave out. The error in a change was 1.2 eV, against 2.1 for predicting none. HSE06's thermodynamic levels in two silicate glasses failed against redox potentials in melts: under 80% of pairs were in order, and changes were worse than predicting none. A melt compensates each charge and these cells don't, and the errors follow the defect's charge, by about 1 eV for each unit.", "definitions": "A level is the Fermi level at which two relaxed charges are equal in energy, whatever barrier lies between them. A vertical level keeps the atoms of its first charge, and has no attraction between electron and hole. Each method's edges are its own highest filled and lowest empty levels of the same cell with nothing added. They can be tail states, and they and the film's own traps can lie on the miscoordinated atoms that a fast quench leaves. U is the level at which a charge gains an electron less that at which it loses one. It is given only at sites where every carrier is on or beside the defect, and the spin on the Mg changes in both steps with no bond between anions made or broken, so its mean needn't be the difference of the mean levels. A carrier counts as spread if under about half of it lies in a sphere of 15 atoms' volume. So small a cell can't hold a shallow, hydrogen-like state. A state with no unpaired electron is spin-restricted. Each method has its own state of each charge, which is the lowest that it found before any correction, except that one with a spread carrier has to be 0.7 eV lower to count, and one with a carrier trapped elsewhere 0.5 eV. Charges that weren't tried can be lower, as the film itself can trap further carriers. A bond is any contact within 0.45 Å of the covalent radii's sum that no third atom bridges at over 80°. But two cations, or two anions, that have two N or O neighbours in common count as bonded only if they share a filled orbital near the gap. Formation energies have the Fermi level at the method's own valence edge, and exchange atoms with hcp Mg. They leave out what the glass itself gained, where undoing the defect shows a gain. If the Mg held all the change, its formal valence would be the charge.", "charges_tried": ["+2", "+1", "0"], "sites": 6, "levels": [{"charges": "+2/+1", "above_valence_edge_in_hse06_ev": {"mean": 4.88, "standard_deviation": 0.46, "sites": 6}, "below_conduction_edge_in_hse06_ev": {"mean": 0.58, "standard_deviation": 0.36, "sites": 6}, "above_valence_edge_by_site_in_hse06_ev": [5.47, 5.43, 4.67, 4.58, 4.35, 4.77], "above_valence_edge_where_all_carriers_are_on_or_beside_the_defect_in_hse06_ev": {"mean": 4.94, "standard_deviation": 0.49, "sites": 5}, "above_valence_edge_in_r2scan_ev": {"mean": 3.95, "standard_deviation": 0.44, "sites": 6}, "notes_on_hse06": ["At 1 of the 6 sites a carrier lies mainly on the film's atoms beyond the defect's first neighbours at charge +1, in a trap that the film has anyway or that the defect made.", "At 1 of the 6 sites the spin changes on the atoms beside the Mg, and hardly on the Mg itself."]}, {"charges": "+1/0", "above_valence_edge_in_hse06_ev": {"mean": 4.09, "standard_deviation": 0.5, "sites": 6}, "below_conduction_edge_in_hse06_ev": {"mean": 1.37, "standard_deviation": 0.45, "sites": 6}, "above_valence_edge_by_site_in_hse06_ev": [4.8, 3.83, 4.36, 3.51, 4.4, 3.66], "above_valence_edge_where_all_carriers_are_on_or_beside_the_defect_in_hse06_ev": {"mean": 4.21, "standard_deviation": 0.46, "sites": 5}, "above_valence_edge_in_r2scan_ev": {"mean": 3.27, "standard_deviation": 0.48, "sites": 6}, "notes_on_hse06": ["At 1 of the 6 sites a carrier lies mainly on the film's atoms beyond the defect's first neighbours at charge +1 and 0, in a trap that the film has anyway or that the defect made.", "At 1 of the 6 sites the spin changes on the atoms beside the Mg, and hardly on the Mg itself."]}, {"charges": "+2/0", "above_valence_edge_in_hse06_ev": {"mean": 4.49, "standard_deviation": 0.38, "sites": 6}, "below_conduction_edge_in_hse06_ev": {"mean": 0.98, "standard_deviation": 0.28, "sites": 6}, "above_valence_edge_by_site_in_hse06_ev": [5.13, 4.63, 4.52, 4.04, 4.37, 4.22], "above_valence_edge_where_all_carriers_are_on_or_beside_the_defect_in_hse06_ev": {"mean": 4.57, "standard_deviation": 0.35, "sites": 5}, "above_valence_edge_in_r2scan_ev": {"mean": 3.61, "standard_deviation": 0.39, "sites": 6}, "notes_on_hse06": ["At 1 of the 6 sites a carrier lies mainly on the film's atoms beyond the defect's first neighbours at charge 0, in a trap that the film has anyway or that the defect made."]}], "vertical_levels": [{"from_charge": "+1", "to_charge": "+2", "above_valence_edge_in_hse06_ev": {"mean": 2.62, "standard_deviation": 0.33, "sites": 5}, "below_conduction_edge_in_hse06_ev": {"mean": 2.85, "standard_deviation": 0.33, "sites": 5}, "above_valence_edge_by_site_in_hse06_ev": [2.74, 2.98, 2.23, null, 2.82, 2.31], "notes_on_hse06": ["At 1 of the 6 sites there is no value, as a carrier lay away from the defect, the orbital nearest the gap wasn't the defect's, the changed state wasn't found on it, or a calculation failed. Any mean leaves such sites out."]}, {"from_charge": "0", "to_charge": "+1", "above_valence_edge_in_hse06_ev": {"mean": 2.11, "standard_deviation": 0.95, "sites": 5}, "below_conduction_edge_in_hse06_ev": {"mean": 3.36, "standard_deviation": 0.92, "sites": 5}, "above_valence_edge_by_site_in_hse06_ev": [2.89, 0.81, 2.85, null, 2.6, 1.39], "notes_on_hse06": ["At 1 of the 6 sites there is no value, as a carrier lay away from the defect, the orbital nearest the gap wasn't the defect's, the changed state wasn't found on it, or a calculation failed. Any mean leaves such sites out."]}], "u_by_charge_in_hse06_ev": {"+1": {"mean": -0.63, "standard_deviation": 0.71, "sites": 4}}, "states_in_hse06": [{"charge": "+2", "sites_where_it_is_the_lowest_of_the_charges_tried_somewhere_in_the_gap": 6, "sites_by_unpaired_electrons": {"0": 6}, "bonds_of_the_added_Mg": {"O": {"mean_number": 4.7, "mean_length_angstrom": 2.07}}, "formation_energy_in_r2scan_ev": {"mean": -5.46, "standard_deviation": 0.95, "sites": 6}}, {"charge": "+1", "sites_by_where_its_carriers_lie": {"on or beside the defect": 5, "some trapped elsewhere in the film": 1}, "sites_where_it_is_the_lowest_of_the_charges_tried_somewhere_in_the_gap": 1, "sites_by_unpaired_electrons": {"1": 6}, "sites_by_element_with_most_spin": {"Mg": 4, "Al": 2}, "the_guests_spin_and_bonds_are_of": "the 5 of these sites with no carrier elsewhere", "spin_on_the_added_Mg_where_the_state_has_unpaired_electrons": {"mean": 0.29, "standard_deviation": 0.16, "sites": 5}, "bonds_of_the_added_Mg": {"O": {"mean_number": 4.2, "mean_length_angstrom": 2.11}, "Al": {"mean_number": 0.6, "mean_length_angstrom": 2.86}}, "formation_energy_in_r2scan_ev": {"mean": -1.51, "standard_deviation": 0.87, "sites": 6}}, {"charge": "0", "sites_by_where_its_carriers_lie": {"on or beside the defect": 5, "some trapped elsewhere in the film": 1}, "sites_where_it_is_the_lowest_of_the_charges_tried_somewhere_in_the_gap": 6, "sites_by_unpaired_electrons": {"0": 6}, "the_guests_spin_and_bonds_are_of": "the 5 of these sites with no carrier elsewhere", "bonds_of_the_added_Mg": {"O": {"mean_number": 3.8, "mean_length_angstrom": 2.1}, "Al": {"mean_number": 1.0, "mean_length_angstrom": 2.78}}, "formation_energy_in_r2scan_ev": {"mean": 1.76, "standard_deviation": 0.74, "sites": 6}}], "film": {"cells": 6, "atoms_in_a_cell": {"Al": 44, "O": 66}, "atoms_of_all_its_cells_by_number_of_bonds_in_r2scan": {"Al": {"4": 123, "5": 122, "6": 19}, "O": {"2": 13, "3": 342, "4": 41}}, "density_in_r2scan_rvv10_g_per_cm3": 3.18, "static_dielectric_constant_in_r2scan": 7.95, "electronic_dielectric_constant_in_r2scan": 2.79, "gap_in_hse06_ev": 5.46, "gap_in_r2scan_ev": 4.36, "cells_found_to_trap_one_hole_stably_with_nothing_added_in_hse06": "6 of 6", "level_of_that_hole_above_valence_edge_in_hse06_ev": {"mean": 0.62, "standard_deviation": 0.25, "sites": 6}, "cells_found_to_trap_one_electron_stably_with_nothing_added_in_hse06": "0 of 6"}, "run_times": ["a batch of r²SCAN relaxations in our DFT code, 105 runs (110 to 111 atoms): 11 to 457 s each on 16 vCPUs (AMD EPYC, Intel Xeon).", "a batch of r²SCAN single points in our DFT code, 6 runs (110 atoms): 9 to 12 s each on 16 vCPUs (AMD EPYC).", "a batch of HSE06 relaxations in our DFT code, 31 runs (110 to 111 atoms): 38 to 698 s each on 16 vCPUs (AMD EPYC).", "a batch of HSE06 single points in our DFT code, 11 runs (110 to 111 atoms): 19 to 223 s each on 16 vCPUs (AMD EPYC)."]}